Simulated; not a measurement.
{"material": "amorphous Nb₀.₉Zr₀.₁O₂.₄₅ on monolayer WS₂", "family": "amorphous insulators on monolayer channels", "design": {"channel": "WS2", "host": "Nb", "guest": "Zr", "share": 0.1, "nitrogen": 0}, "what": "one cell of amorphous Nb₀.₉Zr₀.₁O₂.₄₅", "formula": "Nb26Zr3O71", "method": "Quenched from the melt with the learned potential PET-MAD, which also gave the vibrations, and relaxed with its cell in r²SCAN (our DFT code). The gap with vibrations is from one snapshot, so its difference from the gap at rest is noisy. A gap is at Γ. It passes over one filled level for every 20 anions, and up to as many empty ones that are spread over fewer than ten atoms. The number of empty levels that are passed over is 0 in r²SCAN, 0 in HSE06, and in dielectric-dependent PBE0 0 at rest and 2 in the snapshot. So those four gaps may not all end on the same level. With no empty level passed over in each, and the same filled ones, the gaps would be 3.68, 4.73, 5.39 and 4.84 eV. Our DFT code is version 0.2.0, and VASP is version 6.6.1, in our patched build r10. PET-MAD gives forces in two ways, as the gradient of its energy and by a quicker direct prediction, which needn't agree with it. This cell was quenched with the gradient, and the glasses in the method's own check against measurements with the direct forces. The optical permittivity is from r²SCAN in VASP.", "check_against_measurements": {"summary": "This method failed its check, against 20 barriers for holes by photoemission on MoS₂ and WS₂ of one or more layers. A change of insulator was 1.31 eV off (root mean square), where 0.5 was allowed and predicting no change gives 1.28. The values were 1.0 eV off, and the worst, one each of TiO₂ and ZnO, 2.5 eV. Three changes of channel on silica were 0.95 eV off, against 0.57. Six conduction edges by internal photoemission were from 0.4 eV too low to 1.4 eV too high. These figures are from before hydrogen was tethered to the anions in the melt. The channel's gap, which the barrier for electrons subtracts, is unchecked, as are the density, the permittivity and the bonds.", "properties": {}}, "caveats": ["By our own rule, a cell is partly crystallised if its cations' strongest Bragg peak is over half a perfect crystal's. Glassy ones have 0.15 to 0.4 of it, and some lie between.", "The hybrid's gaps of these glasses can miss those of real films by about 2 eV either way. Silica's is 9.9 eV against a measured 8.9 (Afanas'ev and Stesmans, 2000)."], "quench_ps": 13.8, "partly_crystallised": false, "density_g_cm3": 3.908, "optical_permittivity_zz": 4.187, "gap_ev": {"r2scan": 3.683, "hse06": 4.731, "dielectric_dependent_pbe0": 5.394, "dielectric_dependent_pbe0_with_vibrations": 4.968}, "cations": {"Nb": {"anions_around": 5.231, "median_bond_angstrom": 1.936}, "Zr": {"anions_around": 6.333, "median_bond_angstrom": 2.12}}, "largest_force_left_ev_angstrom": 0.045, "structure_from_learned_potential": {"lattice_angstrom": [[11.779, 0.0, 0.0], [0.0, 11.779, 0.0], [0.0, 0.0, 11.779]], "sites_fractional": [["O", 0.936, 0.7417, 0.2942], ["Zr", 0.2557, 0.4083, 0.8354], ["O", 0.9758, 0.6378, 0.7798], ["O", 0.5922, 0.7684, 0.2434], ["Nb", 0.2814, 0.0091, 0.536], ["O", 0.9034, 0.8901, 0.6918], ["O", 0.2138, 0.1819, 0.5257], ["Nb", 0.5256, 0.3259, 0.1787], ["O", 0.6288, 0.5823, 0.4103], ["O", 0.9458, 0.5102, 0.429], ["Nb", 0.8616, 0.0821, 0.0892], ["O", 0.3148, 0.0613, 0.3855], ["O", 0.7114, 0.043, 0.1101], ["O", 0.7178, 0.5511, 0.2098], ["O", 0.9778, 0.1025, 0.72], ["Nb", 0.8539, 0.0179, 0.7892], ["Nb", 0.0993, 0.1872, 0.6603], ["Nb", 0.6173, 0.2345, 0.4284], ["O", 0.9996, 0.7008, 0.5455], ["Nb", 0.5229, 0.573, 0.812], ["O", 0.3438, 0.8646, 0.5043], ["O", 0.9232, 0.9069, 0.4587], ["O", 0.3774, 0.9438, 0.8652], ["Nb", 0.4092, 0.8272, 0.9529], ["O", 0.2542, 0.3991, 0.4337], ["O", 0.81, 0.8824, 0.885], ["O", 0.1677, 0.6355, 0.3685], ["O", 0.2299, 0.2553, 0.2523], ["O", 0.7162, 0.9303, 0.3234], ["O", 0.4839, 0.4619, 0.2468], ["O", 0.5179, 0.0997, 0.8057], ["O", 0.2428, 0.8471, 0.3083], ["Nb", 0.356, 0.113, 0.8035], ["O", 0.1906, 0.5685, 0.8084], ["O", 0.4184, 0.669, 0.3381], ["O", 0.9206, 0.0216, 0.2369], ["O", 0.4921, 0.9873, 0.2284], ["O", 0.5578, 0.6105, 0.0873], ["O", 0.313, 0.4326, 0.6645], ["O", 0.6037, 0.3624, 0.5137], ["Nb", 0.9066, 0.3352, 0.4417], ["Nb", 0.6692, 0.5223, 0.5469], ["Nb", 0.231, 0.4992, 0.5574], ["O", 0.8607, 0.1019, 0.9239], ["O", 0.2407, 0.0581, 0.156], ["O", 0.8096, 0.4254, 0.5552], ["O", 0.2892, 0.6488, 0.5521], ["O", 0.4044, 0.0568, 0.6328], ["Nb", 0.3007, 0.7322, 0.411], ["Nb", 0.9222, 0.5331, 0.9017], ["O", 0.5503, 0.5479, 0.6549], ["O", 0.5577, 0.8685, 0.0331], ["O", 0.4119, 0.2359, 0.1226], ["O", 0.9634, 0.9451, 0.0374], ["O", 0.4101, 0.4872, 0.8677], ["O", 0.0163, 0.5249, 0.1982], ["O", 0.3505, 0.8545, 0.1052], ["Nb", 0.884, 0.8136, 0.0055], ["Nb", 0.5752, 0.035, 0.6653], ["O", 0.8132, 0.6435, 0.9856], ["O", 0.2644, 0.7515, 0.9259], ["O", 0.4891, 0.7217, 0.8545], ["Nb", 0.6216, 0.9128, 0.1702], ["O", 0.1269, 0.2998, 0.7581], ["O", 0.5953, 0.1041, 0.5123], ["O", 0.8642, 0.2313, 0.1204], ["O", 0.8382, 0.4357, 0.029], ["Nb", 0.2922, 0.2463, 0.3899], ["O", 0.6517, 0.5286, 0.884], ["O", 0.8759, 0.4542, 0.7774], ["O", 0.5806, 0.8903, 0.6662], ["O", 0.7954, 0.8326, 0.1394], ["O", 0.7331, 0.074, 0.7129], ["O", 0.4483, 0.2558, 0.3752], ["Zr", 0.9757, 0.3661, 0.1193], ["O", 0.3546, 0.2645, 0.7912], ["O", 0.0865, 0.2431, 0.0791], ["Nb", 0.2439, 0.2187, 0.0744], ["O", 0.2143, 0.0767, 0.7088], ["Nb", 0.328, 0.9562, 0.2247], ["O", 0.0229, 0.7248, 0.9688], ["O", 0.7819, 0.2365, 0.4303], ["O", 0.6142, 0.3835, 0.0623], ["O", 0.6333, 0.2454, 0.2644], ["O", 0.2629, 0.355, 0.9961], ["Nb", 0.6995, 0.5288, 0.0509], ["Nb", 0.0134, 0.8486, 0.5911], ["Zr", 0.9236, 0.5543, 0.631], ["Nb", 0.0152, 0.6096, 0.3265], ["O", 0.0836, 0.487, 0.6039], ["Nb", 0.133, 0.7097, 0.8447], ["O", 0.1225, 0.8088, 0.7231], ["O", 0.0419, 0.4573, 0.9663], ["O", 0.0045, 0.2601, 0.5388], ["O", 0.2748, 0.1266, 0.9463], ["O", 0.961, 0.3283, 0.2965], ["Nb", 0.8651, 0.8954, 0.3122], ["O", 0.1305, 0.952, 0.5385], ["Nb", 0.5666, 0.6136, 0.2515], ["O", 0.7687, 0.6293, 0.6056]]}, "structure_after_r2scan": {"lattice_angstrom": [[11.715, 0.267, 0.085], [0.267, 11.761, -0.168], [0.085, -0.168, 11.804]], "sites_fractional": [["O", 0.9237, 0.7375, 0.2958], ["Zr", 0.2492, 0.414, 0.8369], ["O", 0.981, 0.6524, 0.7653], ["O", 0.603, 0.761, 0.2391], ["Nb", 0.2787, 0.0079, 0.5401], ["O", 0.9015, 0.8931, 0.6899], ["O", 0.2098, 0.1845, 0.5349], ["Nb", 0.5449, 0.3218, 0.1638], ["O", 0.6263, 0.5765, 0.4062], ["O", 0.9369, 0.5126, 0.4328], ["Nb", 0.846, 0.081, 0.0957], ["O", 0.3076, 0.0585, 0.3894], ["O", 0.6945, 0.0469, 0.1173], ["O", 0.7292, 0.5388, 0.2039], ["O", 0.9782, 0.1008, 0.7385], ["Nb", 0.8499, 0.0231, 0.7948], ["Nb", 0.0958, 0.1836, 0.6696], ["Nb", 0.6141, 0.2382, 0.4353], ["O", 0.0037, 0.7054, 0.5346], ["Nb", 0.5223, 0.5656, 0.8186], ["O", 0.3303, 0.8578, 0.5045], ["O", 0.9183, 0.9114, 0.4559], ["O", 0.3693, 0.935, 0.861], ["Nb", 0.3944, 0.822, 0.9533], ["O", 0.2465, 0.4026, 0.4437], ["O", 0.8064, 0.8843, 0.8826], ["O", 0.1638, 0.6399, 0.3591], ["O", 0.2473, 0.2618, 0.2557], ["O", 0.7059, 0.9323, 0.3274], ["O", 0.4948, 0.4556, 0.2348], ["O", 0.5173, 0.088, 0.8082], ["O", 0.2345, 0.8481, 0.3097], ["Nb", 0.3562, 0.1072, 0.8089], ["O", 0.2123, 0.5827, 0.7491], ["O", 0.4187, 0.669, 0.3191], ["O", 0.9099, 0.0192, 0.2372], ["O", 0.4803, 0.9778, 0.2336], ["O", 0.5699, 0.602, 0.0822], ["O", 0.3128, 0.4077, 0.6646], ["O", 0.6029, 0.3695, 0.5202], ["Nb", 0.9049, 0.3339, 0.4569], ["Nb", 0.6641, 0.5291, 0.5481], ["Nb", 0.2297, 0.4998, 0.5772], ["O", 0.8422, 0.1052, 0.9336], ["O", 0.2334, 0.0659, 0.1638], ["O", 0.8059, 0.4304, 0.5653], ["O", 0.3008, 0.636, 0.5352], ["O", 0.4086, 0.0511, 0.6285], ["Nb", 0.297, 0.7252, 0.4021], ["Nb", 0.9431, 0.5469, 0.8983], ["O", 0.5453, 0.5546, 0.6594], ["O", 0.5497, 0.8662, 0.0348], ["O", 0.4265, 0.2375, 0.1133], ["O", 0.9557, 0.9458, 0.0348], ["O", 0.4017, 0.4901, 0.8698], ["O", 0.0164, 0.5186, 0.2051], ["O", 0.3399, 0.8569, 0.1031], ["Nb", 0.8812, 0.8145, 0.9999], ["Nb", 0.5781, 0.0314, 0.6611], ["O", 0.8115, 0.6448, 0.9806], ["O", 0.2587, 0.7425, 0.9185], ["O", 0.4952, 0.7149, 0.8659], ["Nb", 0.6147, 0.9095, 0.1666], ["O", 0.1221, 0.2981, 0.7648], ["O", 0.6084, 0.1073, 0.517], ["O", 0.8549, 0.2305, 0.1342], ["O", 0.8767, 0.443, 0.0202], ["Nb", 0.2886, 0.2497, 0.4017], ["O", 0.6536, 0.5117, 0.883], ["O", 0.8862, 0.4737, 0.7761], ["O", 0.5983, 0.8871, 0.653], ["O", 0.7917, 0.8375, 0.1378], ["O", 0.7311, 0.08, 0.7166], ["O", 0.4443, 0.2496, 0.4069], ["Zr", 0.9703, 0.3556, 0.1454], ["O", 0.3476, 0.2587, 0.8029], ["O", 0.092, 0.2562, 0.0862], ["Nb", 0.256, 0.2266, 0.0805], ["O", 0.2178, 0.0729, 0.713], ["Nb", 0.3158, 0.9587, 0.2312], ["O", 0.0171, 0.7193, 0.9567], ["O", 0.7822, 0.2447, 0.4308], ["O", 0.6471, 0.37, 0.0547], ["O", 0.6274, 0.2405, 0.2711], ["O", 0.2658, 0.3555, 0.9972], ["Nb", 0.7144, 0.5222, 0.0435], ["Nb", 0.0085, 0.8576, 0.5813], ["Zr", 0.9208, 0.5667, 0.6252], ["Nb", 0.0102, 0.6086, 0.3329], ["O", 0.0756, 0.4794, 0.6011], ["Nb", 0.1353, 0.7075, 0.8206], ["O", 0.1261, 0.8151, 0.7143], ["O", 0.0937, 0.4968, 0.9118], ["O", 0.9933, 0.2495, 0.5542], ["O", 0.2828, 0.1234, 0.9577], ["O", 0.9708, 0.3208, 0.3137], ["Nb", 0.8545, 0.8953, 0.3104], ["O", 0.1203, 0.9683, 0.5457], ["Nb", 0.5743, 0.6096, 0.2478], ["O", 0.7608, 0.6398, 0.5987]]}, "run_times": ["r²SCAN and HSE06 on the channel in our DFT code, 2 runs (3 to 12 atoms): 22 to 28 s each on 16 vCPUs (AMD EPYC, Intel Xeon).", "melt and quench of the film with PET-MAD, 16 runs (119 atoms): 1,903 to 3,352 s each on 4 vCPUs (AMD EPYC).", "relaxation of the sheet on the film with PET-MAD and D3, 16 runs (155 atoms): 372 to 665 s each on 4 vCPUs (AMD EPYC, Intel Xeon).", "r²SCAN+rVV10 relaxation of the stack in our DFT code, 16 runs (155 atoms): 57 to 175 s each on 16 vCPUs (AMD EPYC, Intel Xeon).", "melt, quench and vibrations of the glass with PET-MAD, on its energy's gradient, 6 runs (100 atoms): 3,254 to 3,373 s each on 4 vCPUs (AMD EPYC).", "r²SCAN relaxation of the glass in our DFT code, 6 runs (100 atoms): 130 to 1,316 s each on 16 vCPUs (AMD EPYC, Intel Xeon).", "levels of the glass in our DFT code, once with HSE06 and twice with dielectric-dependent PBE0, 6 runs (100 atoms): 239 to 862 s each on 16 vCPUs (AMD EPYC, Intel Xeon)."]}